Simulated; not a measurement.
{"formula": "Ca4RhAg", "space_group": "P4/mmm", "property": "Bader charges", "method": {"name": "r²SCAN, with Bader's analysis of the density", "program": "our DFT code", "known_error": "In our tests on over 100 crystals, our DFT code's and VASP's mean charges of an element differed by 0.01 e in the median, and by about 0.3 e at most, in perchlorates, where our DFT code's match a calculation with all the electrons."}, "notes": ["A Bader charge is not an oxidation state: in a salt it's usually smaller, and in an alloy it also counts how the atoms share the space.", "Our own script averages the atoms' charges, and gives any maximum of the density on a bond between two like atoms of a non-metal or metalloid to those atoms.", "Electrons between the atoms, as in an electride, count as an atom's unless the density has a maximum there."], "structure": {"cell": {"a": 4.985, "c": 7.169}, "sites": [["Ca", "4i", 0, 0.5, 0.2325], ["Rh", "1a", 0, 0, 0], ["Ag", "1d", 0.5, 0.5, 0.5]], "relaxed_in": "r²SCAN", "starting_structure": "a calculated one from the Alexandria database"}, "values": {"mean_charges_e": {"Ca": 1.22, "Rh": -2.74, "Ag": -2.12}, "mean_basin_volumes_Å3": {"Ca": 18.0, "Rh": 52.6, "Ag": 53.6}}, "ground_state": {"method": "r²SCAN", "program": "our DFT code", "energy_above_hull_meV_per_atom": 88, "magnetic_order": "none"}, "notes_on_the_results": {"notes": ["The remaining notes are on the crystal's structure and ground state.", "The crystal lies 88 meV per atom above another structure of this formula, one from Alexandria in space group C2/c."]}, "run_times": {"this_property": ["Our DFT code, r²SCAN single point with Bader charges (6 atoms, 490 k-points): 26 s on 4 vCPUs (Intel Xeon)."]}}